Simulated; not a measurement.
{"formula": "Sc2Zr3Sn4", "space_group": "P2_1/c", "property": "relaxed structure and formation energy", "method": {"name": "r²SCAN", "program": "dft", "known_error": "On alloys and other crystals with few anions or none in our tests, it missed measured formation enthalpies by 0.05 eV per atom and volumes by 1.5% on average. Its competing phases and elements may have used any of our builds. Put on one zero, their energies agreed within 0.13 meV per atom in nine of ten, but about one magnetic run in fifty ended in another state."}, "notes": ["A learned potential took the relaxation's first steps, and DFT finished it. No distortion of lower symmetry was looked for, except any that an order of spins or orbitals brings, so the crystal may be unstable against one.", "The values with spin–orbit coupling rest on a further run, with no atom moved. All the others leave it out.", "The hull is built from a list of measured and predicted phases of these elements, in the same method. Most of those were relaxed by a learned potential and then loosely by DFT, which in a few left the potential's cell as it was.", "In our tests the cohesive energies of 22 transition metals missed by 0.4 eV per atom on average, and a compound carries its elements' errors in proportion.", "The states at the Fermi level are averaged over about 0.1 eV.", "A label such as Zr1 counts that element's sites, in the structure's order.", "The formation energy is relative to hcp Sc (ferromagnetic in r²SCAN, unlike the real metal; the moments lower that metal by about 40 meV per Sc atom), ω-Zr (lower in r²SCAN than its usual form) and grey Sn.", "Our list of phases has no other structure of this formula, so none was compared.", "r²SCAN puts grey tin, the reference for Sn, about 0.1 eV per atom too far below white tin, the metal (against the real difference in Mehl et al., arXiv:2010.07168). So a metal's formation energy can be about 0.1 eV too high for each Sn atom, as our fit to measured intermetallics also finds, with a wide scatter. That changes its energy above the hull only where elemental Sn is a competing phase."], "structure": {"cell": {"a": 7.766, "b": 7.772, "c": 7.486, "beta": 110.96}, "sites": [["Sc", "4e", 0.317, 0.1708, 0.4478], ["Zr", "2a", 0, 0, 0], ["Zr", "4e", 0.2469, 0.6801, 0.2573], ["Sn", "4e", 0.0284, 0.139, 0.6432], ["Sn", "4e", 0.4192, 0.5272, 0.6609]], "relaxed_in": "r²SCAN", "before_relaxation": {"source": "a guess, made by putting other elements into a known structure and scaling its cell", "space_group": "P2_1/c", "cell": {"a": 7.721, "b": 7.7, "c": 7.529, "beta": 110.46}, "sites": [["Sc", "4e", 0.3141, 0.1692, 0.4429], ["Zr", "2a", 0, 0, 0], ["Zr", "4e", 0.2463, 0.6753, 0.2539], ["Sn", "4e", 0.0159, 0.1363, 0.6409], ["Sn", "4e", 0.4168, 0.5351, 0.6508]]}}, "values": {"formation_energy_eV_per_atom": -0.647, "energy_above_hull_meV_per_atom": 36, "cohesive_energy_eV_per_atom": 4.89, "band_gap_eV": 0.0, "states_at_fermi_level_per_eV_per_atom": 0.63, "unenhanced_sommerfeld_coefficient_mJ_per_K2_per_mol_of_atoms": 1.48, "density_g_per_cm3": 6.6, "volume_Å3_per_atom": 23.44, "magnetic_order": "none", "formation_energy_with_spin_orbit_eV_per_atom": -0.649, "band_gap_with_spin_orbit_eV": 0.0, "states_at_fermi_level_with_spin_orbit_per_eV_per_atom": 0.63, "dimensions_of_bonding": 3, "is_polar": false, "nearest_neighbours_Å": {"Zr–Sn": 2.86, "Sc–Sn": 2.96}, "neighbours": {"Sc": "7 Sn at 2.96 to 3.49 Å, 4 Zr at 3.51 to 3.74 Å and 1 Sc at 3.76 Å", "Zr1": "6 Sn (2 at 2.96, 2 at 2.98 and 2 at 3.05 Å), 4 Zr (2 at 3.31 and 2 at 3.38 Å) and 4 Sc (2 at 3.63 and 2 at 3.67 Å)", "Zr2": "6 Sn at 2.86 to 3.07 Å, 2 Zr at 3.31 and 3.38 Å and 2 Sc at 3.51 and 3.74 Å", "Sn1": "5 Zr at 2.87 to 3.01 Å, 3 Sc (1 at 2.96, 1 at 3.09 and 1 at 3.49 Å) and 1 Sn at 2.96 Å", "Sn2": "4 Zr at 2.86 to 3.07 Å, 4 Sc at 2.97 to 3.40 Å and 1 Sn at 3.12 Å"}, "lowest_mixture_of_other_formulas": [{"formula": "Zr5Sn4", "space_group": "P6_3/mcm", "share_of_atoms": 0.6, "formation_energy_eV_per_atom": -0.65, "structure_is_from": "the Materials Project"}, {"formula": "Sc6Sn5", "space_group": "Ibam", "share_of_atoms": 0.349, "formation_energy_eV_per_atom": -0.729, "structure_is_from": "the Materials Project"}, {"formula": "Sc5Sn3", "space_group": "P6_3/mcm", "share_of_atoms": 0.051, "formation_energy_eV_per_atom": -0.753, "structure_is_from": "the Materials Project"}], "energy_above_that_mixture_meV_per_atom": 36}, "notes_on_the_results": {"notes": ["No lower state came from starting with parallel or opposed spins."]}, "run_times": {"relaxation_and_ground_state": ["The learned potential PET-MAD, first guess at the structure, which DFT may not use (18 atoms): 10 s on 4 vCPUs (AMD EPYC).", "r²SCAN single point, 2 runs (18 atoms): 27 s (72 k-points, light settings) and 82 s (3×3×3 k-mesh, spin-polarised) on 4 vCPUs (Intel Xeon).", "r²SCAN single point, 11 runs: from 10 s (18 atoms, 80 k-points, light settings) to 1.7 min (36 atoms, 40 k-points, spin-polarised, light settings) on 16 vCPUs, summing to 6.3 min.", "r²SCAN relaxation (18 atoms, 90 k-points, 5 steps): 17 s on 16 vCPUs (AMD EPYC).", "r²SCAN single point with band energies (18 atoms, 120 k-points, bands at 184 k-points): 19 s on 16 vCPUs (AMD EPYC).", "r²SCAN single point with density of states (18 atoms, 48 k-points, 384-point k-mesh for the density of states): 18 s on 16 vCPUs (Intel Xeon).", "r²SCAN+SOC single point with density of states (18 atoms, 48 k-points, 384-point k-mesh for the density of states): 1.8 min on 16 vCPUs (Intel Xeon).", "Together these used 2.5 vCPU-hours."]}}